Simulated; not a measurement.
{"step": "(CH3)2NNH2* → N(CH3)2* + NH2*", "covered_by": "PhEt*, 2 in the cell, or 1.3 a nm²", "abbreviations": {"PhEt": "ethylbenzene, C8H10"}, "face": "Ru(0001)", "about": "Part of a network of reactions for the thermal atomic layer deposition of Ru on itself. The slab was cut from the crystal at rev-vdW-DF2's lattice (a = 2.711, c = 4.276 Å), and is 6.4 Å thick, with its lowest 50% of atoms held. In rev-vdW-DF2's tests of this slab with Cl, CO and an adatom, a finer k-mesh than the energies' moved an energy of adsorption by up to 0.01 eV (0.5%), a wider cell (where the site was the same) by 0.01 eV (0.6%), and more held layers by 0.07 eV (3.3%), where the percentages are of those energies' mean size.", "method": "Plane-wave PAW DFT in our DFT code. rev-vdW-DF2 made the structures and vibrations, from starts that learned potentials proposed, and r²SCAN+rVV10, optB88-vdW and RPBE are single points on those structures. optB88-vdW is close kin to rev-vdW-DF2, so their agreement shows little. RPBE has no dispersion, so it binds large fragments too weakly, to the slab and to each other. A star marks what is adsorbed. Energies are electronic, with no zero-point energy unless they say so. PET-MAD ran with D3 dispersion. The slab is Ru100, with its lowest 50 atoms held, in a cell of 1.59 nm² by 25 Å, with a dipole correction. Its k-mesh is 2×2 shifted for structures and 3×3 shifted for energies, which are extrapolated from a Gaussian smearing of 0.2 eV. Each energy had a search for lower electronic states. rev-vdW-DF2's also tested for a magnet, and the other methods have spin only where it found one. In a bond or a structure the slab's atoms are marked (s) and the layer's (l), and z is from the slab's highest atom under the layer alone. Atoms count as bonded within 1.22 times the sum of their covalent radii plus 0.1 Å, and hollows of different stacking aren't told apart. Wavenumbers are with the slab held still, so by the reduced mass the stretch of a bond to one of its atoms is too low, by up to about half where that atom is much the lighter. The layer is held still too, so the stretch of a heavy atom's bond to one of its light atoms can be several times too low. The layer's copies are spectators, and whatever the equation names is added to them. Every structure has that same count, which stay whole on the slab but are arranged anew, and its energy is taken against the layer alone, as its own search arranged it, which needn't be the lowest way. What is added can squeeze the spectators into the rest of a small cell, which can cost more than on a wide face at this coverage. Only a metal atom that is added, bare or in a complex, may bond to spectators, and not if one of its ligands is their like. Any other bond to one counts as another species, and so as another step. Whether such a layer would form, or last at a process's temperature, isn't tested here. Each reactant and product is at its lowest found, in a cell of its own with the whole layer.", "the_layer_alone_in_rev-vdW-DF2": {"copies_by_their_bonds": {"C to 1 Ru (×5)": 2}}, "search": "The learned potential PET-MAD began 18 scans and 40 guesses with the bonds half made, tried tops in 64 further arrangements of the spectators, and refined the lowest. DFT tried 3 of its lowest paths, and a lower one may exist. Moves between sites, of the spectators too, are taken to be faster than the step.", "known_errors": ["Against 15 barriers of small molecules on Ru, Rh, Ir and NiAl, derived from measurements (three are those of functionals that match molecular beams, one of them RPBE), the mean absolute error was 0.41 eV (46% of the mean size) in rev-vdW-DF2, 0.50 (55%) in r²SCAN+rVV10, 0.35 (39%) in optB88-vdW and 0.16 (18%) in RPBE. On average rev-vdW-DF2 put the 7 from the gas 0.56 eV (77%) too low, the 5 splittings on the surface 0.29 eV (31%) too low and the 3 recombinations 0.28 eV (22%) too high. In rev-vdW-DF2, 29 differences between them of over 0.2 eV (0.87 on average) were 58% off, and 86% had the right sign. So rev-vdW-DF2 missed our pass mark (0.2 eV and 25%, with differences under 50% off and 85% right in sign). RPBE met it. Trends between faces are barely tested. No measured case had a halogen, a precursor or a large ligand, or was on Mo or a silicide.", "That check is of clean faces. Among spectators only two values were checked, water's binding among O on Ru and CO's barrier to burning among O on Rh (with 0.44 of a layer, against the measured 0.5), and the mean absolute error was 0.18 eV (20% of the mean size) in rev-vdW-DF2, 0.33 (37%) in r²SCAN+rVV10, 0.18 (21%) in optB88-vdW and 0.27 (30%) in RPBE. These are too few for a pass.", "A lower arrangement may exist. A fragment that is no step's reactant has seldom had such a start.", "Of 161 random states and tops on covered faces, a search twice as long from another seed found one lower by over 0.1 eV for 29 (18%), by 1.12 eV at most, and only a higher one for 25. It found one for 1 of the 2 that had none.", "In 14 random cases with no spin in the narrower cells, VASP's r²SCAN+rVV10 gave the saddles' heights over their two ends within 0.008 eV of this program's on average (1.0% of their mean size), and 0.04 eV at worst."], "outcome": "The top is a saddle that was converged on DFT's forces, with a negative curvature along its mode. DFT relaxations from its two sides gave the structures before and after it. Those could stop at 0.05 eV/Å, so either may be a shelf and no true minimum.", "top_above_the_reactants_eV": {"covered": {"rev-vdW-DF2": 0.36, "r²SCAN+rVV10": 0.44, "optB88-vdW": 0.31, "RPBE": 0.51, "range": "0.20 eV, 49% of their mean size (0.13 eV without RPBE)"}, "clean": {"rev-vdW-DF2": 0.34, "r²SCAN+rVV10": 0.44, "optB88-vdW": 0.3, "RPBE": 0.34}}, "top_above_the_free_molecule_eV": {"covered": {"rev-vdW-DF2": -1.07, "r²SCAN+rVV10": -1.2, "optB88-vdW": -1.14, "RPBE": 0.46, "range": "1.66 eV, 172% of their mean size (0.13 eV without RPBE)", "signs": "differ, but only by RPBE's"}, "clean": {"rev-vdW-DF2": -1.47, "r²SCAN+rVV10": -1.63, "optB88-vdW": -1.51, "RPBE": -0.15}}, "rise_of_the_top_from_the_clean_face_eV": {"rev-vdW-DF2": 0.4, "r²SCAN+rVV10": 0.42, "optB88-vdW": 0.36, "RPBE": 0.6, "range": "0.24 eV, 54% of their mean size (0.06 eV without RPBE)", "signs": "agree"}, "rates": {"about": "By transition-state theory, at kT/h over the highest in free energy of the top and the two sides, with no tunnelling, diffusion or count of equivalent paths. Where two fragments meet, a constant is per site, and is to be multiplied by both coverages. The adsorbate's atoms vibrate harmonically on a rigid slab, with imaginary modes and those under 50 cm⁻¹ raised to that, which understates the entropy of what is loosely bound. They leave out the layer's own vibrations and the entropy of its arrangements. The products apart have no energy here, so no rise to them is counted.", "°C": [200, 300, 400], "forward": {"rev-vdW-DF2_zero_point_change_to_the_top_eV": -0.1, "rev-vdW-DF2_prefactor_over_the_top_at_300_°C_per_s": "1.2e+13", "log10_rate_constant_per_s": {"rev-vdW-DF2": [10.2, 10.8, 11.2], "r²SCAN+rVV10": [9.4, 10.1, 10.6], "optB88-vdW": [10.8, 11.2, 11.6], "RPBE": [8.6, 9.5, 10.1], "range": [2.2, 1.7, 1.5], "range_without_RPBE": [1.4, 1.1, 1.0]}}, "from_the_gas": {"about": "Of an ideal gas that is trapped at every collision, and then either leaves or takes this step, on 15 sites a nm². It assumes a free way to where the path begins, which may be a ready hole in the layer, so the real chance may be orders of magnitude lower.", "collisions_per_site_and_s_at_10_Pa": [10000.0, 9500.0, 8700.0], "log10_chance_per_collision_if_the_way_in_is_free": {"rev-vdW-DF2": [0.0, 0.0, 0.0], "r²SCAN+rVV10": [0.0, 0.0, 0.0], "optB88-vdW": [0.0, 0.0, 0.0], "RPBE": [-9.6, -8.7, -8.0], "range": [9.6, 8.7, 8.0], "range_without_RPBE": [0.0, 0.0, 0.0]}}}, "in_rev-vdW-DF2": {"apart": {"(CH3)2NNH2*": "N to 1 Ru (×2)", "NH2*": "N to 2 Ru"}, "along_the_path": {"before": {"eV_against_the_top_on_the_structures_mesh": -0.29, "parting_N5–N10_Å": 1.49, "bonded": "N to 1 Ru (×2)"}, "top": {"eV_against_the_top_on_the_structures_mesh": 0.0, "parting_N5–N10_Å": 1.88, "bonded": "N to 1 Ru (×2)"}, "after": {"eV_against_the_top_on_the_structures_mesh": -1.36, "parting_N5–N10_Å": 4.03, "bonded": "N to 1 Ru; N to 2 Ru"}}, "at_the_top": {"bonds_to_the_slab_Å": {"N5–Ru(s)": [2.13], "N10–Ru(s)": [2.04]}, "own_bonds_Å": {"C1–N5": 1.46, "N5–C6": 1.46}, "bader_charge_e": -0.15, "bader_charges_e": {"C1": 0.3, "N5": -0.75, "C6": 0.29, "N10": -0.8}, "work_function_eV": {"the_layer_alone": 3.92, "with_it": 3.36}, "wavenumbers_cm-1": "380i 67 105 130 212 216 269 283 317 343 465 499 558 806 861 875 992 1052 1098 1139 1176 1362 1380 1390 1409 1409 1421 1436 2851 2857 2923 2931 2953 2955 3293 3408", "to_the_nearest_spectators_Å": ["H2–H(l) 2.49", "H11–H(l) 2.93"], "structure_Å": "C1 0.00 0.00 2.93; H2 -1.10 0.09 3.03; H3 0.44 -0.07 3.94; H4 0.36 0.91 2.42; N5 0.32 -1.18 2.13; C6 0.04 -2.40 2.90; H7 -1.05 -2.55 2.97; H8 0.46 -3.28 2.37; H9 0.46 -2.33 3.92; N10 2.19 -1.16 2.00; H11 2.44 -1.99 2.55; H12 2.43 -0.31 2.52; Ru(s) -0.11 -1.18 0.05; Ru(s) 2.58 -1.18 0.00; H(l) -3.36 1.01 2.53; H(l) 4.61 -3.96 2.38"}}, "notes": ["Some of the clean face's values are from a cell of another width."], "doubts": ["The barrier to getting through the layer from the gas has no estimate here, and may be what limits this step."], "run_times": ["a search for a fragment's layers with the learned potential PET-MAD (208 atoms): 3,954 s on 16 vCPUs (AMD EPYC).", "anneals by molecular dynamics, and relaxations with a learned potential, and not DFT (136 atoms): 114 s on one shared H100.", "relaxations with a learned potential, and not DFT (136 atoms): 2 s on one shared H100.", "rev-vdW-DF2 relaxation of a slab in our DFT code, 4 runs (136 atoms): 252 to 344 s each on 16 vCPUs (AMD EPYC).", "rev-vdW-DF2 single point on a slab in our DFT code, with a search for lower electronic states, 3 runs (136 to 148 atoms): 80 to 1,333 s each on 16 vCPUs (AMD EPYC).", "a search for a fragment's poses with the learned potential PET-MAD (112 atoms): 613 s on 16 vCPUs (AMD EPYC).", "a search for a step's saddles with the learned potential PET-MAD, 2 runs (112 to 148 atoms): 1,210 to 1,405 s each on 16 vCPUs (AMD EPYC, Intel Xeon).", "a search for a fragment's poses among spectators with the learned potential PET-MAD (148 atoms): 700 s on 16 vCPUs (Intel Xeon).", "rev-vdW-DF2 search for a saddle and its ends in our DFT code, with the learned potential PET-MAD choosing the steps (148 atoms): 2,081 s on 16 vCPUs (AMD EPYC).", "r²SCAN+rVV10 single point on a slab in our DFT code, with a search for lower electronic states, 2 runs (136 to 148 atoms): 437 to 468 s each on 16 vCPUs (AMD EPYC).", "optB88-vdW single point on a slab in our DFT code, with a search for lower electronic states, 2 runs (136 to 148 atoms): 120 to 142 s each on 16 vCPUs (AMD EPYC, Intel Xeon).", "RPBE single point on a slab in our DFT code, with a search for lower electronic states, 2 runs (136 to 148 atoms): 109 to 188 s each on 16 vCPUs (AMD EPYC).", "rev-vdW-DF2 force constants of an adsorbate by finite differences in our DFT code, 2 runs (148 atoms): 1,171 to 2,835 s each on 16 vCPUs (AMD EPYC, Intel Xeon)."]}